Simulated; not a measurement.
{"formula": "Hg2SO4", "space_group": "P2/c", "property": "Seebeck coefficient against doping and temperature", "of": {"carriers": "electrons"}, "method": {"name": "Boltzmann equation at a constant relaxation time, on r²SCAN's bands with spin–orbit coupling and without rVV10", "program": "The DFT code and BoltzTraP2 26.3.1", "known_error": "In our only tests with gaps over 1 eV in r²SCAN, on three oxides and TiCoSb, whose gaps reach 2.2 eV, it fell short of all 14 measured coefficients, typically by a third. Our checks add no k-points between the lines that a note describes, so a value can occasionally be off by several times what they show, above all where many bands cross near an edge, as in a supercell."}, "notes": ["Each mass is that of one parabolic band with as many electrons and the same conductivity or Seebeck coefficient.", "The values without an axis are for grains of all orientations side by side. In so low a symmetry the axes are the conductivity's principal ones, which are found anew at each doping and temperature.", "While one sign of carrier conducts, the coefficient depends on how the relaxation time changes with energy, and not on its length. The second set of values has scattering in proportion to the density of states, which in doped crystals missed measurements by more, nearly always falling short, and sometimes had the wrong sign.", "The highest power factor is sought among the dopings of 10¹⁷ to 10²¹ per cm³ that give the coefficient the carriers' own sign, and leave the Fermi level within 0.5 eV of the gap.", "Doping only moves the Fermi level in the static crystal's bands, which is crude at 10²¹ per cm³. Phonon drag and polarons are left out, and whether the crystal can be so doped or so heated isn't calculated.", "The remaining notes are on the crystal's structure and ground state.", "The gap in r²SCAN+rVV10 is typically 20 to 30% too narrow, by our tests."], "caution": "Some of these results are doubtful; see the notes after them.", "structure": {"cell": {"a": 6.309, "b": 4.366, "c": 8.332, "beta": 92.38}, "sites": [["Hg", "4g", 0.3089, 0.061, 0.0267], ["S", "2e", 0, 0.4402, 0.25], ["O", "4g", 0.0025, 0.2343, 0.1043], ["O", "4g", 0.1961, 0.3811, 0.7595]], "relaxed_in": "r²SCAN+rVV10", "starting_structure": "a measured one from the Crystallography Open Database"}, "values": {"net_doping_per_cm3": [1e+18, 1e+19, 1e+20, 1e+21], "seebeck_coefficient_microvolt_per_K": {"300 K": [-389, -200, -62, null], "600 K": [-480, -285, -115, null], "900 K": [-534, -338, -157, null]}, "seebeck_coefficient_with_scattering_by_density_of_states_microvolt_per_K": {"300 K": [-343, -158, -37, null], "600 K": [-430, -237, -75, null], "900 K": [-481, -285, -108, null]}, "seebeck_coefficient_by_axis_microvolt_per_K": {"best conducting": {"300 K": [-389, -200, -62, null], "600 K": [-480, -285, -115, null], "900 K": [-535, -338, -157, null]}, "second": {"300 K": [-389, -200, -62, null], "600 K": [-480, -285, -115, null], "900 K": [-534, -338, -156, null]}, "third": {"300 K": [-390, -200, -62, null], "600 K": [-480, -285, -115, null], "900 K": [-534, -338, -156, null]}}, "conductivity_over_relaxation_time_1e18_per_ohm_m_s": {"300 K": [0.07, 0.69, 6.4, null], "600 K": [0.067, 0.66, 6.2, null], "900 K": [0.064, 0.63, 6.0, null]}, "conductivity_over_relaxation_time_by_axis_1e18_per_ohm_m_s": {"best conducting": {"300 K": [0.12, 1.2, 11, null], "600 K": [0.12, 1.2, 11, null], "900 K": [0.11, 1.1, 10, null]}, "second": {"300 K": [0.046, 0.45, 4.2, null], "600 K": [0.044, 0.43, 4.1, null], "900 K": [0.041, 0.41, 3.9, null]}, "third": {"300 K": [0.042, 0.41, 3.9, null], "600 K": [0.04, 0.4, 3.8, null], "900 K": [0.038, 0.38, 3.6, null]}}, "fermi_level_above_the_conduction_band_bottom_eV": {"300 K": [-0.05, 0.02, 0.17, null], "600 K": [-0.16, -0.03, 0.15, null], "900 K": [-0.29, -0.1, 0.12, null]}, "conductivity_mass_in_electron_masses": {"300 K": [0.4, 0.41, 0.44, null], "600 K": [0.42, 0.43, 0.45, null], "900 K": [0.44, 0.45, 0.47, null]}, "seebeck_mass_in_electron_masses": {"300 K": [0.44, 0.45, 0.46, null], "600 K": [0.45, 0.45, 0.46, null], "900 K": [0.46, 0.46, 0.47, null]}, "highest_power_factor_over_relaxation_time_1e10_W_per_m_K2_s": {"300 K": 3.1, "600 K": 8.4, "900 K": 15}, "doping_at_that_power_factor_per_cm3": {"300 K": 3e+19, "600 K": 7e+19, "900 K": 1e+20}, "seebeck_coefficient_at_that_power_factor_microvolt_per_K": {"300 K": -132, "600 K": -137, "900 K": -139}, "gap_of_these_bands_eV": 2.42}, "ground_state": {"method": "r²SCAN+rVV10", "program": "dft", "energy_above_hull_meV_per_atom": 0, "magnetic_order": "none"}, "notes_on_the_results": {"notes": ["The bands have a gap of 2.42 eV, against a gap of 2.40 eV without spin–orbit coupling.", "Within 0.3 eV of their bottom, the conduction bands have minima at the zone-boundary point k = (0.5, 0, 0) (one valley). Here k is in the reciprocal axes of the conventional cell. Valleys with a barrier of under 15 meV between them count as one. Where two bands cross, the interpolation can make the crossing look like a valley.", "The sums count the calculated bands' states within 1.2 eV of the band edges, with BoltzTraP2's limit on the Fermi function's argument (fd._FD_XMAX) set to 60. For the second set, our script finds the mean squared velocity at each energy in bins of 0.005 meV, on up to eight randomly shifted k-meshes.", "BoltzTraP2 interpolated the bands from 801 k-points that symmetry leaves distinct, and misses further points near the edges by about 1 meV. The crystal's lattice planes lie up to 8.3 Å apart, so each k-point near a band edge was put on a line of 12 across the zone, at right angles to those planes. As a check, the sums were repeated with lines of half as many, and with a Fourier series that is smoother from one line to the next, each time with other random shifts. That changes the given tables of Seebeck coefficients and conductivities by 5% or less, with a coefficient's size taken as at least 86 μV/K and at most 500.", "A null Seebeck coefficient at one doping is where the Fermi level would lie over 0.5 eV beyond the gap, which wasn't calculated."]}, "run_times": {"this_property": ["r²SCAN single point, 2 runs (14 atoms): 8 s (48 k-points) and 19 s (180 k-points) on 4 vCPUs (AMD EPYC).", "r²SCAN single point with band energies (14 atoms, 48 k-points, bands at 96 k-points): 8 s on 16 vCPUs (AMD EPYC).", "r²SCAN single point with band energies, 2 runs (14 atoms, 48 k-points): 11 s (bands at 26 k-points) and 12 s (bands at 24 k-points) on 4 vCPUs (AMD EPYC).", "r²SCAN+SOC single point with band energies, 3 runs (14 atoms, 48 k-points): from 23 s (bands at 56 k-points) to 45 s (bands at 123 k-points) on 16 vCPUs (AMD EPYC), summing to 1.8 min.", "r²SCAN+SOC single point with band energies, 3 runs (14 atoms, 48 k-points, bands at 177 k-points): 76 to 85 s each on 16 vCPUs (Intel Xeon), summing to 4.0 min.", "BoltzTraP2, band interpolation and Boltzmann transport, 3 runs (14 atoms, 8 bands): from 11 s (585 irreducible k-points) to 13 s (801 irreducible k-points) on 4 vCPUs (AMD EPYC), summing to 37 s.", "BoltzTraP2, band interpolation and search for valleys (14 atoms, 8 bands, 276 irreducible k-points): 2 s on 4 vCPUs (Intel Xeon).", "Together these used 1.7 vCPU-hours."]}}